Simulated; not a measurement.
{"formula": "Sc3Ga3Si", "space_group": "Imm2", "property": "electric field gradients and quadrupole couplings", "method": {"name": "r²SCAN", "program": "dft", "known_error": "In our tests on 74 crystals, none a known magnet or with a U, 83 quadrupole couplings lay typically 10% from the measured ones, but small ones can be far off, and in four salts with nearly degenerate d orbitals Fe's Mössbauer splittings were mostly 1.6 to 3 times too large."}, "notes": ["The gradients are for atoms at rest. Vzz is the tensor's principal value of largest size. A coupling is the size of eQVzz/h, for the isotope's tabulated quadrupole moment Q (Stone, IAEA, INDC(NDS)-0833, 2021). A site's number counts its element's sites in the structure's order.", "The gradients are those of the magnetic state, whose order, uneven filling of the orbitals or slight distortion can give a site a gradient or an asymmetry that the structure's symmetry forbids. Where it makes a site's atoms differ, the largest is given. An NQR line leaves out the hyperfine field of that order, which would split it."], "caution": "Some of these results are doubtful; see the notes after them.", "structure": {"cell": {"a": 3.913, "b": 3.91, "c": 17.302}, "sites": [["Sc", "2a", 0, 0, 0], ["Sc", "2a", 0, 0, 0.3716], ["Sc", "2b", 0, 0.5, 0.1806], ["Ga", "2a", 0, 0, 0.535], ["Ga", "2a", 0, 0, 0.8351], ["Ga", "2b", 0, 0.5, 0.7517], ["Si", "2b", 0, 0.5, 0.6172]], "relaxed_in": "r²SCAN", "starting_structure": "a calculated one from the Alexandria database"}, "values": {"sites": {"Sc1": {"Vzz_1e21_V_per_m2": -0.51, "asymmetry": 0.81, "isotope": "45Sc", "quadrupole_coupling_size_MHz": 2.7, "highest_NQR_line_MHz": 0.537}, "Sc2": {"Vzz_1e21_V_per_m2": 0.51, "asymmetry": 0.13, "isotope": "45Sc", "quadrupole_coupling_size_MHz": 2.69, "highest_NQR_line_MHz": 0.575}, "Sc3": {"Vzz_1e21_V_per_m2": 0.53, "asymmetry": 0.21, "isotope": "45Sc", "quadrupole_coupling_size_MHz": 2.83, "highest_NQR_line_MHz": 0.604}, "Ga1": {"Vzz_1e21_V_per_m2": -1.69, "asymmetry": 0.31, "Vzz_axis": "along a", "isotope": "69Ga", "quadrupole_coupling_size_MHz": 6.99, "highest_NQR_line_MHz": 3.55}, "Ga2": {"Vzz_1e21_V_per_m2": -1.61, "asymmetry": 0.24, "Vzz_axis": "along b", "isotope": "69Ga", "quadrupole_coupling_size_MHz": 6.66, "highest_NQR_line_MHz": 3.36}, "Ga3": {"Vzz_1e21_V_per_m2": -0.73, "asymmetry": 0.91, "Vzz_axis": "along c (towards a neighbouring Si)", "isotope": "69Ga", "quadrupole_coupling_size_MHz": 3.02, "highest_NQR_line_MHz": 1.7}, "Si": {"Vzz_1e21_V_per_m2": -1.48, "asymmetry": 0.56}}}, "ground_state": {"method": "r²SCAN", "program": "dft", "energy_above_hull_meV_per_atom": 70, "magnetic_order": "ferromagnetic", "kind_of_order_is_decided_in_this_method": false}, "notes_on_the_results": {"notes": ["By Löwdin's projections, Ga1's p orbital along the axis of Vzz holds 0.98 electrons, and the two across it 0.84 each on average; Ga2's p orbital along the axis of Vzz holds 0.81 electrons, and the two across it 0.92 each on average; Ga3's p orbital along the axis of Vzz holds 0.80 electrons, and the two across it 0.89 each on average. These counts move charge from anions to cations, so they compare only between sites with like neighbours, and to about 0.03 electron. In our tests an imbalance of under 0.2 electron followed the gradient poorly.", "At Sc1, Sc2, Sc3 and Si, a coarser mesh of k-points may change the gradient by up to a quarter, or by 0.04 × 10²¹ V/m² where it is small.", "Where the asymmetry is near 1, Vzz's sign and axis say little.", "The remaining notes are on the crystal's structure and ground state.", "The magnetic order is undecided, since the lowest states are too close to rank with confidence. DFT often gives a metal weak moments that the real one lacks, so this one's may not be real."]}, "run_times": {"this_property": ["r²SCAN single point with electric field gradients, 2 runs (7 atoms, spin-polarised): 76 s (1,600 k-points) and 2.3 min (3,087 k-points) on 16 vCPUs (Intel Xeon).", "r²SCAN single point (7 atoms, 675 k-points, spin-polarised): 27 s on 16 vCPUs (AMD EPYC).", "Together these used 65 vCPU-minutes."]}}